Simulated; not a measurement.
{"formula": "Cs2Cu(SeO4)2·4H2O", "space_group": "P2_1/c", "property": "effective masses", "method": {"name": "r²SCAN without spin–orbit coupling or phonons, as the bare bands' conductivity masses, averaged over each edge's carriers at 300 K", "program": "The DFT code and BoltzTraP2 26.3.1"}, "notes": ["A carrier's mass is the harmonic mean over directions.", "The distance to the next band is the least at one k-point, among the states within 0.1 eV of the edge.", "A density-of-states mass is that of one band with both spins which would hold as many carriers.", "The moments are held in their order, which a real crystal may have lost at 300 K. Another order, even of nearly the same energy, can halve or double a heavy mass.", "Values are capped at 50 mₑ. A heavier mass is only rough, and the interpolation's noise can make it far too light.", "The remaining notes are on the crystal's structure and ground state.", "r²SCAN can choose the wrong magnetic order, or give one to a crystal that really has none."], "caution": "Some of these results are doubtful; see the notes after them.", "values": {"electron_mass_mₑ": "over 50", "electron_masses_by_direction_mₑ": {"along b": "over 50", "at 5° from a": "over 50", "at 5° from the normal to the ab plane": "over 50"}, "electron_density_of_states_mass_mₑ": 19, "effective_density_of_conduction_states_at_300_K_per_cm3": 2.1e+21, "conduction_bottom_at": "Γ", "distance_to_the_next_conduction_band_of_its_spin_eV": 0.0, "distance_to_the_conduction_bottom_of_the_other_spin_eV": 1.94, "hole_mass_mₑ": 21, "hole_masses_by_direction_mₑ": {"along b": 11, "along a": 21, "normal to the ab plane": "over 50"}, "hole_density_of_states_mass_mₑ": 11, "effective_density_of_valence_states_at_300_K_per_cm3": 8.7e+20, "valence_top_at": "Γ", "distance_to_the_next_valence_band_of_its_spin_eV": 0.0, "distance_to_the_valence_top_of_the_other_spin_eV": 0.41}, "structure": {"cell": {"a": 7.483, "b": 7.944, "c": 11.983, "beta": 110.22}, "sites": [["Cs", "4e", 0.2885, 0.1196, 0.7435], ["Cu", "2a", 0, 0, 0], ["H", "4e", 0.1681, 0.1474, 0.4338], ["H", "4e", 0.1845, 0.549, 0.7192], ["H", "4e", 0.2646, 0.6603, 0.6347], ["H", "4e", 0.3204, 0.2315, 0.015], ["Se", "4e", 0.2643, 0.7133, 0.9308], ["O", "4e", 0.1019, 0.633, 0.3971], ["O", "4e", 0.1582, 0.5462, 0.8542], ["O", "4e", 0.184, 0.2412, 0.9705], ["O", "4e", 0.2157, 0.5477, 0.6452], ["O", "4e", 0.3391, 0.6743, 0.0744], ["O", "4e", 0.4372, 0.7257, 0.3858]], "relaxed_in": "r²SCAN", "starting_structure": "a measured one from the Crystallography Open Database"}, "ground_state": {"method": "r²SCAN", "program": "dft", "energy_above_hull_meV_per_atom": 0, "magnetic_order": "ferromagnetic", "kind_of_order_is_decided_in_this_method": false}, "notes_on_the_results": {"notes": ["Electrons, whose edge lies at Γ: 300 mₑ along b, 780 at 5° from a and 4100 at 5° from the normal to the ab plane, with a harmonic mean of 620. Their density-of-states mass, that of one band with both spins which would hold as many carriers as all their valleys do, is 19.1 mₑ. Two bands of one spin meet at the edge, to within 5 meV. The other spin's edge lies about 1.94 eV higher.", "Holes, whose edge lies at Γ: 10.9 mₑ along b, 20.7 along a and 3400 normal to the ab plane, with a harmonic mean of 21.4. Their density-of-states mass, that of one band with both spins which would hold as many carriers as all their valleys do, is 10.6 mₑ. At the edge's own wavevector, the next band of its spin lies 0.01 eV lower. Among the states within 0.1 eV of the edge, that vertical distance falls to zero. The other spin's edge lies about 0.41 eV lower.", "HSE06 puts a band edge in another valley, so the masses may differ from these.", "HSE06 puts the valence top in the other spin, so the holes' masses may differ from these.", "The gap of these bands, 1.76 eV, is well under HSE06's, 4.68, but HSE06 can overstate the gaps of such compounds, so either may be the nearer.", "The remaining notes are on the crystal's structure and ground state.", "The magnetic order is undecided, since the lowest states are too close to rank with confidence. The spins lie 7.2 Å or more apart and hardly couple, so they would be paramagnetic at all but the lowest temperatures.", "Without a U, the gap in r²SCAN of a compound with moments on an open d shell can be several times too narrow."], "on_the_method": {"known_error": "We have no test on magnets or on bands as narrow as its electrons' and holes', whose masses depend strongly on the functional, and whose real carriers often hop as small polarons."}}, "run_times": {"this_property": ["r²SCAN single point with band energies, 5 runs (50 atoms, 80 k-points, spin-polarised): from 43 s (bands at 1 k-point) to 4.5 min (bands at 320 k-points) on 16 vCPUs (AMD EPYC), summing to 13 min.", "BoltzTraP2, band interpolation and Boltzmann transport (50 atoms, 6 bands, 86 irreducible k-points): 3 s on 4 vCPUs (AMD EPYC).", "Together these used 3.5 vCPU-hours."]}}